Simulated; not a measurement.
{"series": "Ions by the loss of Me from MMe(SiH3), in the gas", "what_changes": "the central atom, M", "about": "These values are gathered from the members' own records, and the series may have further members that aren't given here. A pair of members is compared in the methods that have both. The methods disagree on it if two put it in opposite orders, each by more than any stated margin, and it's otherwise too close to tell if one is within that margin. Signs are counted likewise. A percentage is null where the mean size is within the margin. Agreement between methods doesn't show that they're right.", "quantities": [{"quantity": "the threshold at 0 K of dissociative attachment, with the electron on what is lost, in eV", "methods_and_checks": ["A threshold is the least energy that an electron has to bring for the parts at rest, with no barrier or resonance calculated, and a negative one means that the step gives out energy. Single points in PySCF, in a triple-zeta basis with diffuse functions (quadruple zeta for CCSD(T)), on ωB97X-D3(BJ) structures, with a shared spin–orbit shift and, unless the value is vertical, zero-point energy. A member may never have been made. Each ion has the lowest form that any start reached. Other isomers weren't searched for, and may lie lower. Thresholds of attachment aren't checked against measurements."], "members": [{"member": "e⁻ + ZnMe(SiH3) → Zn(SiH3) + CH3⁻", "ωB97M-V": 3.0, "PBE0-D3(BJ)": 2.98, "r²SCAN-D4": 2.95, "B2GP-PLYP-D3(BJ)": 2.99, "CCSD(T)": 3.06}, {"member": "e⁻ + AlMe(SiH3) → Al(SiH3) + CH3⁻", "ωB97M-V": 1.92, "PBE0-D3(BJ)": 2.25, "r²SCAN-D4": 2.35, "B2GP-PLYP-D3(BJ)": 2.1, "CCSD(T)": 1.96}, {"member": "e⁻ + InMe(SiH3) → In(SiH3) + CH3⁻", "ωB97M-V": 1.23, "PBE0-D3(BJ)": 1.34, "r²SCAN-D4": 1.37, "B2GP-PLYP-D3(BJ)": 1.21, "CCSD(T)": 1.14}, {"member": "e⁻ + SiMe(SiH3) → Si(SiH3) + CH3⁻", "ωB97M-V": 3.07, "PBE0-D3(BJ)": 3.05, "r²SCAN-D4": 2.95, "B2GP-PLYP-D3(BJ)": 3.02, "CCSD(T)": 2.97}, {"member": "e⁻ + GeMe(SiH3) → Ge(SiH3) + CH3⁻", "ωB97M-V": 2.6, "PBE0-D3(BJ)": 2.68, "r²SCAN-D4": 2.59, "B2GP-PLYP-D3(BJ)": 2.66, "CCSD(T)": 2.6}, {"member": "e⁻ + SnMe(SiH3) → Sn(SiH3) + CH3⁻", "ωB97M-V": 2.23, "PBE0-D3(BJ)": 2.3, "r²SCAN-D4": 2.2, "B2GP-PLYP-D3(BJ)": 2.29, "CCSD(T)": 2.22}, {"member": "e⁻ + SeMe(SiH3) → Se(SiH3) + CH3⁻", "ωB97M-V": 2.56, "PBE0-D3(BJ)": 2.7, "r²SCAN-D4": 2.58, "B2GP-PLYP-D3(BJ)": 2.63, "CCSD(T)": 2.58}, {"member": "e⁻ + TeMe(SiH3) → Te(SiH3) + CH3⁻", "ωB97M-V": 2.12, "PBE0-D3(BJ)": 2.26, "r²SCAN-D4": 2.14, "B2GP-PLYP-D3(BJ)": 2.19, "CCSD(T)": 2.12}], "agreement": {"margin": 0.05, "all methods": {"on_each_member's_sign": {"agree": 8, "disagree": 0}, "on_each_pair's_order": {"agree": 23, "disagree": 3, "too_close_to_tell": 2}}, "PBE0-D3(BJ) against ωB97M-V": {"on_each_member's_sign": {"agree": 8, "disagree": 0}, "on_each_pair's_order": {"agree": 24, "disagree": 0, "too_close_to_tell": 4}, "mean_difference": 0.104, "mean_absolute_difference_as_percent_of_the_mean_size": 4.9, "mean_absolute_difference_in_changes_between_members_as_percent_of_their_mean_size": 17.4}, "r²SCAN-D4 against ωB97M-V": {"on_each_member's_sign": {"agree": 8, "disagree": 0}, "on_each_pair's_order": {"agree": 24, "disagree": 2, "too_close_to_tell": 2}, "mean_difference": 0.05, "mean_absolute_difference_as_percent_of_the_mean_size": 4.4, "mean_absolute_difference_in_changes_between_members_as_percent_of_their_mean_size": 24.8}, "B2GP-PLYP-D3(BJ) against ωB97M-V": {"on_each_member's_sign": {"agree": 8, "disagree": 0}, "on_each_pair's_order": {"agree": 26, "disagree": 0, "too_close_to_tell": 2}, "mean_difference": 0.045, "mean_absolute_difference_as_percent_of_the_mean_size": 2.8, "mean_absolute_difference_in_changes_between_members_as_percent_of_their_mean_size": 11.5}, "CCSD(T) against ωB97M-V": {"on_each_member's_sign": {"agree": 8, "disagree": 0}, "on_each_pair's_order": {"agree": 26, "disagree": 1, "too_close_to_tell": 1}, "mean_difference": -0.01, "mean_absolute_difference_as_percent_of_the_mean_size": 1.7, "mean_absolute_difference_in_changes_between_members_as_percent_of_their_mean_size": 9.3}}}, {"quantity": "the threshold at 0 K of dissociative ionisation, in eV", "methods_and_checks": ["A threshold is the least energy that an electron has to bring for the parts at rest, with no barrier or resonance calculated, and a negative one means that the step gives out energy. Single points in PySCF, in a triple-zeta basis with diffuse functions (quadruple zeta for CCSD(T)), on ωB97X-D3(BJ) structures, with a shared spin–orbit shift and, unless the value is vertical, zero-point energy. A member may never have been made. Each ion has the lowest form that any start reached. Other isomers weren't searched for, and may lie lower. The check that follows covers only the members that are marked as within it. On 16 measured thresholds of dissociative ionisation (of halomethanes, three hydrides and three carbonyls), ωB97M-V is off by a mean of 0.25 eV (2.1%), which passes the limit of 3% that was set beforehand, as do its trends."], "members": [{"member": "e⁻ + ZnMe(SiH3) → Zn(SiH3)⁺ + CH3 + 2 e⁻", "ωB97M-V": 9.85, "PBE0-D3(BJ)": 9.81, "r²SCAN-D4": 9.86, "B2GP-PLYP-D3(BJ)": 9.73, "CCSD(T)": 9.94}, {"member": "e⁻ + AlMe(SiH3) → Al(SiH3)⁺ + CH3 + 2 e⁻", "ωB97M-V": 9.31, "PBE0-D3(BJ)": 9.48, "r²SCAN-D4": 9.45, "B2GP-PLYP-D3(BJ)": 9.32, "CCSD(T)": 9.47}, {"member": "e⁻ + InMe(SiH3) → In(SiH3)⁺ + CH3 + 2 e⁻", "ωB97M-V": 8.46, "PBE0-D3(BJ)": 8.36, "r²SCAN-D4": 8.32, "B2GP-PLYP-D3(BJ)": 8.24, "CCSD(T)": 8.38}, {"member": "e⁻ + SiMe(SiH3) → Si(SiH3)⁺ + CH3 + 2 e⁻", "ωB97M-V": 10.61, "PBE0-D3(BJ)": 10.74, "r²SCAN-D4": 10.7, "B2GP-PLYP-D3(BJ)": 10.57, "CCSD(T)": 10.67}, {"member": "e⁻ + GeMe(SiH3) → Ge(SiH3)⁺ + CH3 + 2 e⁻", "ωB97M-V": 10.09, "PBE0-D3(BJ)": 10.16, "r²SCAN-D4": 10.16, "B2GP-PLYP-D3(BJ)": 10.09, "CCSD(T)": 10.17}, {"member": "e⁻ + SnMe(SiH3) → Sn(SiH3)⁺ + CH3 + 2 e⁻", "ωB97M-V": 9.39, "PBE0-D3(BJ)": 9.39, "r²SCAN-D4": 9.35, "B2GP-PLYP-D3(BJ)": 9.33, "CCSD(T)": 9.42}, {"member": "e⁻ + SeMe(SiH3) → Se(SiH3)⁺ + CH3 + 2 e⁻", "ωB97M-V": 11.7, "PBE0-D3(BJ)": 11.7, "r²SCAN-D4": 11.57, "B2GP-PLYP-D3(BJ)": 11.62, "CCSD(T)": 11.72}, {"member": "e⁻ + TeMe(SiH3) → Te(SiH3)⁺ + CH3 + 2 e⁻", "ωB97M-V": 10.7, "PBE0-D3(BJ)": 10.71, "r²SCAN-D4": 10.53, "B2GP-PLYP-D3(BJ)": 10.6, "CCSD(T)": 10.67}], "agreement": {"margin": 0.05, "all methods": {"on_each_member's_sign": {"agree": 8, "disagree": 0}, "on_each_pair's_order": {"agree": 26, "disagree": 2}}, "PBE0-D3(BJ) against ωB97M-V": {"on_each_member's_sign": {"agree": 8, "disagree": 0}, "on_each_pair's_order": {"agree": 26, "disagree": 1, "too_close_to_tell": 1}, "mean_difference": 0.03, "mean_absolute_difference_as_percent_of_the_mean_size": 0.6, "mean_absolute_difference_in_changes_between_members_as_percent_of_their_mean_size": 8.8}, "r²SCAN-D4 against ωB97M-V": {"on_each_member's_sign": {"agree": 8, "disagree": 0}, "on_each_pair's_order": {"agree": 26, "disagree": 2}, "mean_difference": -0.0213, "mean_absolute_difference_as_percent_of_the_mean_size": 1.0, "mean_absolute_difference_in_changes_between_members_as_percent_of_their_mean_size": 11.8}, "B2GP-PLYP-D3(BJ) against ωB97M-V": {"on_each_member's_sign": {"agree": 8, "disagree": 0}, "on_each_pair's_order": {"agree": 26, "disagree": 0, "too_close_to_tell": 2}, "mean_difference": -0.0762, "mean_absolute_difference_as_percent_of_the_mean_size": 0.8, "mean_absolute_difference_in_changes_between_members_as_percent_of_their_mean_size": 7.2}, "CCSD(T) against ωB97M-V": {"on_each_member's_sign": {"agree": 8, "disagree": 0}, "on_each_pair's_order": {"agree": 26, "disagree": 0, "too_close_to_tell": 2}, "mean_difference": 0.0413, "mean_absolute_difference_as_percent_of_the_mean_size": 0.7, "mean_absolute_difference_in_changes_between_members_as_percent_of_their_mean_size": 7.4}}}, {"quantity": "the threshold at 0 K of dissociative attachment, with the electron on what remains, in eV", "methods_and_checks": ["A threshold is the least energy that an electron has to bring for the parts at rest, with no barrier or resonance calculated, and a negative one means that the step gives out energy. Single points in PySCF, in a triple-zeta basis with diffuse functions (quadruple zeta for CCSD(T)), on ωB97X-D3(BJ) structures, with a shared spin–orbit shift and, unless the value is vertical, zero-point energy. A member may never have been made. Each ion has the lowest form that any start reached. Other isomers weren't searched for, and may lie lower. Thresholds of attachment aren't checked against measurements."], "members": [{"member": "e⁻ + ZnMe(SiH3) → Zn(SiH3)⁻ + CH3", "ωB97M-V": 1.75, "PBE0-D3(BJ)": 1.66, "r²SCAN-D4": 1.61, "B2GP-PLYP-D3(BJ)": 1.73, "CCSD(T)": 1.79}, {"member": "e⁻ + AlMe(SiH3) → Al(SiH3)⁻ + CH3", "ωB97M-V": 1.4, "PBE0-D3(BJ)": 1.35, "r²SCAN-D4": 1.28, "B2GP-PLYP-D3(BJ)": 1.43, "CCSD(T)": 1.31}, {"member": "e⁻ + InMe(SiH3) → In(SiH3)⁻ + CH3", "ωB97M-V": 0.57, "PBE0-D3(BJ)": 0.48, "r²SCAN-D4": 0.35, "B2GP-PLYP-D3(BJ)": 0.5, "CCSD(T)": 0.46}, {"member": "e⁻ + SiMe(SiH3) → Si(SiH3)⁻ + CH3", "ωB97M-V": 1.47, "PBE0-D3(BJ)": 1.13, "r²SCAN-D4": 0.86, "B2GP-PLYP-D3(BJ)": 1.3, "CCSD(T)": 1.27}, {"member": "e⁻ + GeMe(SiH3) → Ge(SiH3)⁻ + CH3", "ωB97M-V": 1.09, "PBE0-D3(BJ)": 0.91, "r²SCAN-D4": 0.63, "B2GP-PLYP-D3(BJ)": 1.04, "CCSD(T)": 0.99}, {"member": "e⁻ + SnMe(SiH3) → Sn(SiH3)⁻ + CH3", "ωB97M-V": 0.79, "PBE0-D3(BJ)": 0.64, "r²SCAN-D4": 0.37, "B2GP-PLYP-D3(BJ)": 0.76, "CCSD(T)": 0.7}, {"member": "e⁻ + SeMe(SiH3) → Se(SiH3)⁻ + CH3", "ωB97M-V": 0.02, "PBE0-D3(BJ)": 0.02, "r²SCAN-D4": -0.19, "B2GP-PLYP-D3(BJ)": -0.01, "CCSD(T)": -0.04}, {"member": "e⁻ + TeMe(SiH3) → Te(SiH3)⁻ + CH3", "ωB97M-V": -0.16, "PBE0-D3(BJ)": -0.15, "r²SCAN-D4": -0.36, "B2GP-PLYP-D3(BJ)": -0.16, "CCSD(T)": -0.2}], "agreement": {"margin": 0.05, "all methods": {"on_each_member's_sign": {"agree": 7, "disagree": 0, "too_close_to_tell": 1}, "on_each_pair's_order": {"agree": 26, "disagree": 1, "too_close_to_tell": 1}}, "PBE0-D3(BJ) against ωB97M-V": {"on_each_member's_sign": {"agree": 7, "disagree": 0, "too_close_to_tell": 1}, "on_each_pair's_order": {"agree": 27, "disagree": 1}, "mean_difference": -0.111, "mean_absolute_difference_as_percent_of_the_mean_size": 12.6, "mean_absolute_difference_in_changes_between_members_as_percent_of_their_mean_size": 15.6}, "r²SCAN-D4 against ωB97M-V": {"on_each_member's_sign": {"agree": 7, "disagree": 0, "too_close_to_tell": 1}, "on_each_pair's_order": {"agree": 26, "disagree": 1, "too_close_to_tell": 1}, "mean_difference": -0.297, "mean_absolute_difference_as_percent_of_the_mean_size": 32.8, "mean_absolute_difference_in_changes_between_members_as_percent_of_their_mean_size": 24.3}, "B2GP-PLYP-D3(BJ) against ωB97M-V": {"on_each_member's_sign": {"agree": 7, "disagree": 0, "too_close_to_tell": 1}, "on_each_pair's_order": {"agree": 27, "disagree": 1}, "mean_difference": -0.0425, "mean_absolute_difference_as_percent_of_the_mean_size": 5.5, "mean_absolute_difference_in_changes_between_members_as_percent_of_their_mean_size": 7.9}, "CCSD(T) against ωB97M-V": {"on_each_member's_sign": {"agree": 7, "disagree": 0, "too_close_to_tell": 1}, "on_each_pair's_order": {"agree": 27, "disagree": 0, "too_close_to_tell": 1}, "mean_difference": -0.0812, "mean_absolute_difference_as_percent_of_the_mean_size": 10.1, "mean_absolute_difference_in_changes_between_members_as_percent_of_their_mean_size": 9.2}}}]}